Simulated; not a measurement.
{"formula": "BeI2", "space_group": "Ibam", "property": "point defect", "of": {"defect": "Ga on Be's site"}, "method": {"name": "HSE06 supercell at one k-point, with the atoms held where r²SCAN+rVV10 left them after a search in PBEsol, and corrected for its size", "program": "VASP 6.6.1, with our DFT code for the band gap and the permittivities, and pydefect 0.10.1 for the correction"}, "notes": ["Charges from +1 to −1 were calculated, in a supercell of 48 atoms whose images lie 12.0 Å apart. There, at one mean-value k-point, away from Γ, VASP relaxed eleven defect structures with PBEsol, and then, with r²SCAN+rVV10, the best at each charge that the defect held. A relaxation stops, often at its first step in the second functional, once it is predicted to gain under 4 meV more in the first or 8 meV in the second, and that gain is counted. One that runs out of steps may have up to 50 meV left. The size correction (after Kumagai and Oba) uses a static permittivity of 4.0 to 6.1 by axis.", "The remaining notes are on the crystal's structure and ground state.", "A real form can lie above another if it is made at high pressure or temperature. DFT can also misrank two forms, as r²SCAN puts rutile above anatase, and hcp Co above bcc.", "The gap of a halide in r²SCAN+rVV10 is typically 25 to 35% too narrow, by our tests.", "With spin–orbit coupling a gap in r²SCAN+rVV10 is usually too narrow, so it needn't be nearer the real one than the gap without."], "caution": "Some of these results are doubtful; see the notes after them.", "values": {"host_band_gap_eV": 4.78, "stable_charges": [1, 0, -1], "transition_levels": [{"charges": "+1/0", "above_valence_band_eV": 2.13, "below_conduction_band_eV": 2.65}, {"charges": "0/-1", "above_valence_band_eV": 2.29, "below_conduction_band_eV": 2.48}]}, "structure": {"cell": {"a": 5.985, "b": 11.329, "c": 6.01}, "sites": [["Be", "4a", 0, 0, 0.25], ["I", "8j", 0.224, 0.1186, 0]], "relaxed_in": "r²SCAN+rVV10", "starting_structure": "a measured one from the Crystallography Open Database"}, "ground_state": {"method": "r²SCAN+rVV10", "program": "our DFT code", "energy_above_hull_meV_per_atom": 13, "magnetic_order": "none"}, "notes_on_the_results": {"notes": ["VASP then ran HSE06 on three of the defect's structures and on the perfect cell, with the atoms held. Those are the states that were stable in r²SCAN or might become so, and the hybrid hasn't tested any other charge. The valence-band top is the perfect cell's highest level, moved by r²SCAN's step from its k-point to the true top, and the gap of 4.8 eV is HSE06's by our DFT code. These values leave out spin–orbit coupling, which narrows the ground state's gap by 0.34 eV.", "As the Fermi level rises through the gap, the defect's charge goes from +1 to 0, then −1. (+1/0) lies 2.13 eV above the valence-band top and 2.65 eV below the conduction-band bottom. (0/−1) lies 2.29 eV above the valence-band top and 2.48 eV below the conduction-band bottom.", "Counting from the valence-band top, the study from r²SCAN+rVV10's energies, in the same gap, has (+1/0) at 2.11 eV; (0/−1) at 2.32 eV.", "At a charge of +1, it has 4 I at 2.57 Å, where Be had 4 I at 2.42 Å. At a charge of 0, with one unpaired electron and 42% of the atoms' spin on one Ga, it has 4 I at 2.75 Å and 2 Be at 3.16 Å, where Be had 4 I at 2.42 Å and 2 Be at 3.01 Å. At a charge of −1, it has 5 I at 2.91 to 3.39 Å and 1 Be at 3.00 Å, where Be had 4 I at 2.42 Å and 1 Be at 3.01 Å (of which 1 I is now 4.79 Å away), and lies 2.2 Å off the site.", "At a charge of −1 it has moved so far that it is really an interstitial beside a vacancy. Only the nearest neighbours are listed, so longer bonds may be left out.", "The charge 0 is stable by only 0.08 eV, which is within this method's error, so it may not be stable at all. HSE06 often makes so wide a gap too narrow, by a few tenths of an eV or, in the widest, by over 2 eV, so levels may lie further from one edge or both than is given, and one just inside the true gap may be missed.", "The remaining notes are on the crystal's structure and ground state.", "The crystal lies 13 meV per atom above another structure of this formula, a measured one (COD 1526855) in space group I4_1/acd."], "on_the_method": {"known_error": "Twenty donors' levels were 0.13 eV from measured ones on average, but the eight deeper than 0.1 eV were 0.3 off and the worst 1.2."}}, "run_times": {"this_property": ["Our DFT code, r²SCAN single point, 2 runs (6 atoms): 6 s (48 k-points) and 10 s (200 k-points) on 4 vCPUs (AMD EPYC).", "Our DFT code, r²SCAN single point with band energies, 3 runs (6 atoms, 48 k-points): from 6 s (bands at 11 k-points) to 11 s (bands at 77 k-points) on 4 vCPUs (AMD EPYC), summing to 24 s.", "Our DFT code, HSE06 single point with band energies (6 atoms, 32 k-points, bands at 4 k-points): 47 s on 16 vCPUs (Intel Xeon).", "Our DFT code, r²SCAN single point with band energies (6 atoms, 5×5×5 k-mesh, bands at 4 k-points): 6 s on 4 vCPUs (Intel Xeon).", "Our DFT code, r²SCAN DFPT Γ-point phonons, permittivity and Born charges with their ground state (6 atoms, 48 k-points, further k-points of its own for the field's response): 17 s on 16 vCPUs (Intel Xeon).", "pydefect, finite-size charge corrections, 12 runs: 1 to 2 s each on 4 vCPUs (AMD EPYC), summing to 23 s.", "Its runs, timed or not, include those on the perfect crystal, and the semilocal search for the defect's structures."]}}